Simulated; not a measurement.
{"formula": "CaSiO3", "space_group": "C2/c", "property": "band gap under pressure", "method": {"name": "r²SCAN, from cells of slightly less and more volume with the shape and atoms relaxed, at 0 K", "program": "dft", "known_error": "In our tests of r²SCAN on nine mostly stiff crystals without moments, the gap's dE/d ln V was on average 1.0 eV from the measured one and its dE/dP 7 meV per GPa, though a soft crystal's error per GPa can be many times that."}, "notes": ["The remaining notes are on the crystal's structure and ground state.", "A real form can lie above another if it is made at high pressure or temperature. DFT can also misrank two forms, as r²SCAN puts rutile above anatase, and hcp Co above bcc.", "The gap in r²SCAN is typically 20 to 30% too narrow, by our tests."], "caution": "The crystal's structure or ground state is in some doubt; see the notes after the results.", "values": {"gap_slope_with_pressure_meV_per_GPa": 35.7, "gap_slope_with_log_volume_eV": -3.12, "least_direct_gap_slope_with_log_volume_eV": -2.79, "hydrostatic_bulk_modulus_GPa": 87.5}, "measured": ["Measured: bulk modulus 76 GPa (single crystal, single-crystal XRD in diamond anvil cell to 13.6 GPa).", "Measured: bulk modulus 81 GPa (single crystal, single-crystal XRD in diamond anvil cell to 10 GPa)."], "structure": {"cell": {"a": 11.806, "b": 6.846, "c": 10.513, "beta": 111.26}, "sites": [["Ca", "4c", 0.25, 0.25, 0], ["Ca", "8f", 0.0869, 0.2407, 0.499], ["Si", "4e", 0, 0.8407, 0.25], ["Si", "8f", 0.1281, 0.4528, 0.2447], ["O", "4e", 0, 0.3581, 0.25], ["O", "8f", 0.0499, 0.0558, 0.8948], ["O", "8f", 0.1116, 0.3061, 0.7477], ["O", "8f", 0.1277, 0.4043, 0.096], ["O", "8f", 0.2293, 0.3989, 0.3876]], "relaxed_in": "r²SCAN", "starting_structure": "a measured one from the Crystallography Open Database"}, "ground_state": {"method": "r²SCAN", "program": "dft", "energy_above_hull_meV_per_atom": 17, "band_gap_eV": 5.45, "magnetic_order": "none"}, "notes_on_the_results": {"notes": ["With 2% less and more volume (steps of 0.02 in ln V), and the shape and atoms relaxed, the pressure changes by +1.83 and −1.67 GPa, which is a bulk modulus of 87.5 GPa. Each 1% of volume changes a by 0.41%, b by 0.44% and c by 0.18%, and the angles too.", "The r²SCAN gap changes by +60 meV when squeezed and by −65 meV when stretched, so dE/d ln V is −3.12 eV and dE/dP is 35.7 meV per GPa.", "The least direct gap changes by +54 meV when squeezed and by −57 meV when stretched, so its dE/d ln V is −2.79 eV and its dE/dP is 31.8 meV per GPa.", "The remaining notes are on the crystal's structure and ground state.", "The crystal lies 17 meV per atom above another structure of this formula, a measured one (COD 9005777) in space group P-1."]}, "run_times": {"this_property": ["r²SCAN relaxation in a fixed cell, 7 runs (30 atoms, 96 k-points): from 11 s (1 step) to 63 s (5 steps) on 16 vCPUs (AMD EPYC), summing to 2.8 min.", "r²SCAN single point with band energies, 3 runs (30 atoms, bands at 58 k-points): from 12 s (24 k-points) to 17 s (30 k-points) on 16 vCPUs, summing to 43 s.", "Together these used 56 vCPU-minutes."]}}